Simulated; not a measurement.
{"formula": "BaSmCuO2(BO3)", "space_group": "P4bm", "property": "effective masses", "method": {"name": "r²SCAN without spin–orbit coupling or phonons, as the bare bands' conductivity masses, averaged over each edge's carriers at 300 K", "program": "Our DFT code and BoltzTraP2 26.3.1", "known_error": "We have no test on magnets, whose masses depend strongly on the functional."}, "notes": ["A carrier's mass is the harmonic mean over directions.", "The distance to the next band is the least at one k-point, among the states within 0.1 eV of the edge.", "Real 4f levels, which are left out, can lie within the gap, and then take the place of a band edge.", "The moments are held in their order, which a real crystal may have lost at 300 K. Another order, even of nearly the same energy, can halve or double a heavy mass.", "Values are capped at 50 mₑ. A heavier mass is only rough, and the interpolation's noise can make it far too light.", "The remaining notes are on the crystal's structure and ground state.", "Sm is calculated as trivalent, with its 4f electrons held in the core, so their moment and levels are left out. Its PAW file is pslibrary's, regenerated with an added f projector that was set by agreement with VASP.", "Sm's empty 4f level may really lie below the conduction band, and narrow the gap.", "r²SCAN can choose the wrong magnetic order, or give one to a crystal that really has none."], "caution": "Some of these results are doubtful; see the notes after them.", "values": {"electron_mass_mₑ": 1.0, "electron_masses_by_direction_mₑ": {"in the ab plane": 0.68, "along c": 38}, "electron_density_of_states_mass_mₑ": 1.8, "effective_density_of_conduction_states_at_300_K_per_cm3": 6.1e+19, "conduction_bottom_at": "M", "distance_to_the_next_conduction_band_of_its_spin_eV": 3.49, "hole_mass_mₑ": 0.58, "hole_masses_by_direction_mₑ": {"in the ab plane": 0.39, "along c": "over 50"}, "hole_density_of_states_mass_mₑ": 2.4, "effective_density_of_valence_states_at_300_K_per_cm3": 9.2e+19, "valence_top_at": "X", "distance_to_the_next_valence_band_of_its_spin_eV": 0.96}, "structure": {"cell": {"a": 5.484, "c": 7.468}, "sites": [["Ba", "2a", 0, 0, 0], ["Sm", "2a", 0, 0, 0.4926], ["Cu", "2b", 0.5, 0, 0.2751], ["B", "2b", 0.5, 0, 0.7547], ["O", "2b", 0.5, 0, 0.9401], ["O", "4c", 0.1563, 0.6563, 0.6661], ["O", "4c", 0.2525, 0.7525, 0.2903]], "relaxed_in": "r²SCAN", "starting_structure": "a calculated one from the Materials Project"}, "ground_state": {"method": "r²SCAN", "program": "our DFT code", "energy_above_hull_meV_per_atom": 0, "magnetic_order_without_4f_moments": "antiferromagnetic"}, "notes_on_the_results": {"notes": ["Holes, whose edge lies at X: 0.39 mₑ in the ab plane and 230 along c, with a harmonic mean of 0.58. Their density-of-states mass, with all bands and valleys, is 2.37 mₑ. At the edge's own wavevector, the next band of its spin lies 1.20 eV lower. Among the states within 0.1 eV of the edge, that vertical distance falls to about 0.96 eV.", "The gap of these bands, 0.56 eV, is well under HSE06's, 2.88, but HSE06 can overstate the gaps of such compounds, so either may be the nearer.", "The remaining notes are on the crystal's structure and ground state.", "Without a U, the gap in r²SCAN of a compound with moments on an open d shell can be several times too narrow."]}, "run_times": {"this_property": ["Our DFT code, r²SCAN single point with band energies, 6 runs (18 atoms, 245 k-points, spin-polarised): from 33 s (bands at 55 k-points) to 84 s (bands at 320 k-points) on 16 vCPUs (Intel Xeon), summing to 6.3 min.", "BoltzTraP2, band interpolation and Boltzmann transport (18 atoms, 4 bands, 746 irreducible k-points): 31 s on 4 vCPUs (AMD EPYC).", "Together these used 1.7 vCPU-hours."]}}